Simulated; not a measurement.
{"formula": "MgMo2O4", "space_group": "Cm", "property": "refractive index and optical absorption", "method": {"name": "r²SCAN+U by independent particles, moved to HSE06's gap, without excitons, local fields, phonons or spin–orbit coupling", "program": "dft", "known_error": "We have no test on magnets, and in our tests on 54 other crystals with direct gaps over 1.2 eV, it missed the refractive index measured below the gap by 3% on average."}, "notes": ["In a magnet one shift for all transitions is crude, and those within an ion's own shell, which colour many such crystals, are missing.", "The onsets share the error of HSE06's gap. In our one test on a magnet of a 4d or 5d metal HSE06's gap was about 2 eV wider than the measured one, and in 44 magnetic insulators of 3d metals it missed by 0.7 eV on average.", "The remaining notes are on the crystal's structure and ground state.", "The gap in r²SCAN+U may be too narrow, but a U on Mo or W can also open a gap in a crystal that is really a metal.", "r²SCAN+U can choose the wrong magnetic order, or give one to a crystal that really has none."], "caution": "Some of these results are doubtful; see the notes after them.", "values": {"refractive_index_at_long_wavelengths": 2.27, "electronic_permittivity": 5.16, "refractive_index_at_589_nm": 2.39, "refractive_index_at_589_nm_by_polarisation": {"at 11° from c": 2.34, "along b": 2.38, "at 19° from a": 2.47}, "birefringence_at_long_wavelengths": 0.106, "birefringence_at_589_nm": 0.133, "abbe_number": null, "onset_of_direct_absorption_at_1_per_μm_eV": 2.68, "onset_above_band_gap_eV": 1.2, "onset_of_direct_absorption_at_10_per_μm_eV": 3.49, "direct_absorption_at_589_nm_per_μm": 0.087, "efficiency_of_an_ideal_solar_cell_0.5_μm_thick_by_direct_absorption_percent": 6.7}, "structure": {"cell": {"a": 10.018, "b": 6.507, "c": 15.151, "beta": 97.69}, "sites": [["Mg", "2a", 0, 0, 0], ["Mg", "2a", 0.0149, 0, 0.2384], ["Mg", "2a", 0.0306, 0, 0.6177], ["Mg", "2a", 0.325, 0, 0.6473], ["Mg", "2a", 0.6539, 0, 0.9528], ["Mg", "2a", 0.7031, 0, 0.3264], ["Mo", "2a", 0.1957, 0, 0.4528], ["Mo", "2a", 0.2794, 0, 0.8861], ["Mo", "2a", 0.3583, 0, 0.2835], ["Mo", "2a", 0.5084, 0, 0.1117], ["Mo", "2a", 0.7361, 0, 0.5992], ["Mo", "2a", 0.8284, 0, 0.7847], ["Mo", "4b", 0.0609, 0.2517, 0.7842], ["Mo", "4b", 0.2594, 0.25, 0.114], ["Mo", "4b", 0.4594, 0.248, 0.4509], ["O", "2a", 0.0075, 0, 0.3689], ["O", "2a", 0.0226, 0, 0.8692], ["O", "2a", 0.1683, 0, 0.7302], ["O", "2a", 0.1839, 0, 0.1856], ["O", "2a", 0.3134, 0, 0.0275], ["O", "2a", 0.3901, 0, 0.5267], ["O", "2a", 0.4743, 0, 0.8487], ["O", "2a", 0.5349, 0, 0.3809], ["O", "2a", 0.6282, 0, 0.7121], ["O", "2a", 0.7017, 0, 0.1943], ["O", "2a", 0.8264, 0, 0.0435], ["O", "2a", 0.8817, 0, 0.5158], ["O", "4b", 0.0782, 0.2774, 0.0267], ["O", "4b", 0.1367, 0.2182, 0.5509], ["O", "4b", 0.2408, 0.3078, 0.8695], ["O", "4b", 0.2728, 0.2185, 0.3666], ["O", "4b", 0.3881, 0.292, 0.683], ["O", "4b", 0.4435, 0.2211, 0.2031]], "relaxed_in": "r²SCAN+U (U = 2.7 eV on Mo)", "starting_structure": "a calculated one from the Materials Project"}, "ground_state": {"method": "r²SCAN+U", "program": "dft", "energy_above_hull_meV_per_atom": 68, "magnetic_order": "antiferromagnetic"}, "notes_on_the_results": {"notes": ["Every transition is moved down by 0.36 eV, which makes the least direct gap 1.48 eV, as in HSE06. That is also its band gap.", "The transition across r²SCAN+U's least direct gap is forbidden or nearly so: its Kane energy 2|p|²/m is under 0.01 eV. The first transition at that point whose mean Kane energy is 1 eV or more lies 2.15 eV higher.", "Direct absorption that is under 1 per μm, but can still matter in a thick piece, begins at the least direct gap of 1.48 eV.", "Some polarisation reaches 1 per μm at 2.49 eV, and at 2.87 eV all of them do, a spread of 0.37 eV. The first polarisation lies nearly perpendicular to the ab plane and the last along b, 90° apart.", "Up to 8 eV, the mean ε₂, smoothed by 0.1 eV, has a peak of 3.3 at 4.2 eV.", "Light of 589 nm lies above the direct gap, so the index there is the real part of a complex one, which we haven't tested and which can change fast with the wavelength. The mean index rises by 0.1114 from 656 to 486 nm, for an Abbe number of 12.5, which doesn't count, since the crystal absorbs at or near those wavelengths.", "Sunlight (AM1.5G) offers 29.8 mA/cm² above the band gap of 1.48 eV, of which a film 500 nm thick on a mirror, with no reflection at its front, absorbs 6.4. With only the radiative loss of a perfect absorber with that gap, a film's efficiency would be 6.7%.", "HSE06 can hold up moments and open a false gap in a compound of a 4d or 5d metal that is really a metal, as many ruthenates and molybdates are.", "The remaining notes are on the crystal's structure and ground state.", "The crystal's relaxation began in space group P1 with 42 atoms in the primitive cell, and ended within 0.03 Å of the higher symmetry of space group Cm.", "The crystal lies 68 meV per atom above another structure of this formula, one from the Materials Project in space group Fd-3m.", "A U works against bonds between atoms of Mo or W, and favours moments in their place. In this crystal, atoms of Mo or W have moments, and their polyhedra share edges or faces. Not all such neighbours really bond. But if these do, their moments, their couplings and the gap may be false, and a form with shorter bonds may be more stable. An oxide may also seem much more stable than it is: of 36 with such moments, the U lowered the energy above the hull in 28, and by over 100 meV per atom in 11."]}, "run_times": {"this_property": ["HSE06 single point with band energies (84 atoms, 9 k-points, bands at 2 k-points, spin-polarised): 2.1 min on 32 vCPUs (AMD EPYC).", "PBEsol+U single point (84 atoms, 9 k-points, spin-polarised): 16 s on 16 vCPUs (AMD EPYC).", "HSE06 single point (84 atoms, 9 k-points, spin-polarised): 82 s on 32 vCPUs (AMD EPYC).", "r²SCAN+U single point with independent-particle optics (84 atoms, 48 k-points, 24-point k-mesh for the optics, 714 bands, k·p interpolation between the k-points, spin-polarised): 9.1 min on 16 vCPUs (Intel Xeon).", "r²SCAN+U single point with independent-particle optics (84 atoms, 48 k-points, 1 k-point for the optics, 232 empty bands, spin-polarised): 21 min on 16 vCPUs (AMD EPYC).", "Together these used 9.9 vCPU-hours."]}}